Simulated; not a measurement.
{"formula": "InAl2Br8", "space_group": "C2/m", "property": "altermagnetism and spin splitting", "method": {"name": "r²SCAN+rVV10", "program": "dft", "known_error": "Its classing of a given order agreed with a second analysis for all 137 antiferromagnets in our tests, so it is as sure as the calculated order and structure."}, "notes": ["The remaining notes are on the crystal's structure and ground state.", "r²SCAN+rVV10 can choose the wrong magnetic order, or give one to a crystal that really has none."], "caution": "The crystal's structure or ground state is in some doubt; see the notes after the results.", "structure": {"cell": {"a": 13.689, "b": 8.071, "c": 6.524, "beta": 95.81}, "sites": [["In", "2a", 0, 0, 0], ["Al", "4i", 0.1852, 0, 0.634], ["Br", "4i", 0.1812, 0, 0.2759], ["Br", "4i", 0.3449, 0, 0.7641], ["Br", "8j", 0.0978, 0.2281, 0.7412]], "relaxed_in": "r²SCAN+rVV10", "starting_structure": "a calculated one from the Alexandria database"}, "values": {"is_altermagnet": false, "largest_spin_moment_within_a_sphere_μB": 0.32}, "ground_state": {"method": "r²SCAN+rVV10", "program": "dft", "energy_above_hull_meV_per_atom": 66, "magnetic_order": "antiferromagnetic"}, "notes_on_the_results": {"notes": ["In the calculated order, spins are opposed in all of the In–In pairs at 6.52 Å and in all at 7.95 Å. The real crystal's pattern can be another.", "It isn't an altermagnet, since a translation takes one spin's atoms to the other's, which makes the two spins' bands the same at every k-point. None of the orders that were searched is one.", "The remaining notes are on the crystal's structure and ground state.", "The crystal's relaxation moved far from the starting structure.", "In r²SCAN+rVV10, a gap as narrow as this crystal's is often half the real one, or less."]}}